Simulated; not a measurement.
{"property": "capture of carriers at a defect's level", "host": "β-Ga₂O₃", "formula": "Ga2O3", "space_group": "C2/m", "defect": "C on a site of O next to In on a site of Ga", "symbol": "C_O–In_Ga", "level": "(+2/+1)", "lies_on": "site 1 of O's 3 kinds (3 Ga at a mean 1.91 Å in the crystal) and site 2 of Ga's 2 kinds (6 O at a mean 2.00 Å in the crystal)", "series": ["Capture at the levels of C_O–In_Ga in β-Ga₂O₃", "Capture at the (+2/+1) level of C_O in β-Ga₂O₃, alone and with a neighbouring defect", "Capture at the (+2/+1) level of In_Ga in β-Ga₂O₃, alone and with a neighbouring defect"], "method": "Every value is calculated by DFT, and not measured, in our plane-wave PAW DFT code. Each is under its method's name: the screened hybrid HSE06; DD-r²SCAN, which is r²SCAN with a share of 1/ε∞ = 0.265 of unscreened exact exchange; the middle-range hybrid HISS; or plain r²SCAN, whose gap is too narrow. The cell has 170 sites, on r²SCAN's lattice, with one mean-value k-point and smooth cutoffs centred on 510 eV (HSE06 and HISS) and 540 eV (DD-r²SCAN and r²SCAN). Each charge's start came from a search of many sites, shapes and spins in r²SCAN and HSE06, on an earlier build. HSE06 relaxed those starts. To find two states that a downhill path joins, one charge's structure is then given the other charge and relaxed. Each method relaxed both states at those spins, and followed each along the line through the minima, with closed shells kept unpolarised. Lower electronic states were searched for at both minima's structures, and not at the other points. The points take a looser SCF tolerance than the default, which moved a test's energy by under 0.2 meV. Where the carrier leaves its orbital on the defect, the difference of the two curves is extended as a straight line. Levels have Kumagai and Oba's correction (Phys. Rev. B 89, 195205), and count from that method's own band edges. The ions beyond the cell are added, as a second vibration that a point charge displaces, to the relaxation energies, Huang–Rhys factors, light, barriers and cross-sections. Cross-sections follow Alkauskas, Yan and Van de Walle (Phys. Rev. B 90, 075202), on each method's anharmonic curves. All take HSE06's electron–phonon coupling with the bands within 26 meV of the edge, uncorrected for the cell's charge, and a point charge's Sommerfeld factor at HSE06's harmonic mean mass. That analysis is by our own code. There is no spin–orbit coupling, dispersion term, vibrational entropy or narrowing of the gap by vibrations.", "lab_check": {"result": "This kind missed most of the marks that were set before it was compared with measurements. Only its levels passed. The figures are HSE06's, mostly for Si, Ge and GaN, and no gate oxide or silicon nitride was checked.", "levels": "Passed in HSE06 and DD-r²SCAN, and missed in the other two. 55 of 57 were found, and missed by 0.13 eV on average (10% of the gap), and by up to 0.67. DD-r²SCAN's missed by 0.13, HISS's by 0.18 and r²SCAN's by 0.28. Differences within a host missed by 0.14 eV, which is 90% of their mean size, though those over 0.2 eV had the right sign in 93% of pairs. The only three in oxides (Ga₂O₃ and ZnO) were all about 0.4 eV too shallow (34 to 71% of their depth). HSE06's gaps of GaN and AlN are 8% too narrow, and the other hybrids' 5 to 16% too wide. Oxides' gaps may be further off.", "relaxation_energies": "Missed. 20 were too large by 0.17 eV on average (53% of the measured mean), as an offset and not a factor, and the other hybrids' were larger still. In GaN about 0.07 eV of that comes from how the measured ones are defined. Changes within a host were good to 28%, and those over 0.1 eV had the right sign in 96% of pairs. Ten phonon energies were 37% too low, largely as they leave out the ions beyond the cell.", "light": "Missed. All 16 energies were too low, by 0.45 eV on average (17%; DD-r²SCAN's missed by 12% and HISS's by 11%) and by up to 1.3 in ZnO, though changes over 0.2 eV within a host all had the right sign. Ten widths in GaN were within 11% on average, but their order was unreliable.", "cross_sections": "Missed badly. 30 of 44 got a value. The 16 that release under three times their relaxation energy were off by a median factor of 10, and by up to 10⁵. The other 14 were off by a median factor of about 6,000, and by up to 10¹⁰ or more, nearly all too low, as were all 7 at attractive centres.", "barriers": "Missed. The cross-sections' own had a value for only 11, which missed by 0.02 eV on average, or as much as their size. Of the 16 classical barriers on the curves, 8 were under 0.1 eV, and the rest were 0.12 to 2.3 eV. So a high barrier or a small cross-section here doesn't show that the real capture is slow."}, "known_error": "A random sample, of 69 levels of 25 defects, was repeated in HSE06 in a cell about twice as large, at one k-point. In gaps over 2 eV the levels moved by 0.3% of the gap on average, the relaxation energies by 1.5% of their mean and the barriers by 5% of theirs. In narrower gaps those were 1.3%, 7% and 27%, the last mostly in a few cases. Cross-sections typically moved under twofold, but at worst by over 10⁵ (in Ge). By the later, fuller set of those repeats, about one in nine distances between the minima, and one in seven Huang–Rhys factors, moved by 10% or more. Searching 26 crossings in all coordinates changed their barriers by about 20% of their mean, and lowered 5 by over 0.1 eV. In a small cell, VASP's HSE06 repeated 172 sums of the two relaxation energies to 0.3% of their mean in the wider gaps, and to 0.5% in the narrower. In one more it ended in another electronic state, and was 55% higher. A barrier that rests on an extended curve is rough. Searching 61 defects again, with three times the random moves, found a lower state at 7 of their 183 stable charges (4%).", "definitions": "Q is the mass-weighted distance along the straight line from the higher charge's minimum (x = 0) to the lower's (x = 1). A charge's relaxation energy is its energy at the other's structure above its own minimum. Its phonon energy is from the cell's curvature along Q about that minimum, and its Huang–Rhys factor counts the phonons in its relaxation. A barrier on the curves is the least classical energy at which the two states meet, with the carrier at its band's edge. Tunnelling or a crossing off the line can make a real activation energy far lower, and a repulsive centre's field adds to it. Marcus's is (released − λ)²/4λ, for the mean relaxation energy λ, where the two are within twofold. A capture is inverted if it releases more than the final charge's relaxation energy. Light's energies are vertical ones, between the level and that band's edge. They're given where they lie in the gap and both charges keep the carrier on the defect, and don't show that it glows. A width is at half height, for a Gaussian. It takes one vibration along the line for all those in the cell, and so is narrower than they would give wherever soft and stiff ones both take part. A cross-section is for direct capture by many phonons alone, into one final structure, and is the coefficient over √(3kT/m), with the density-of-states mass. It leaves out capture through excited or hydrogen-like states, other vibrations, Auger capture and light, so a real one can be far larger. The carrier is taken to be in its band, though many oxides trap holes by themselves. A host's atom between the sites, with an empty site beside it, has sometimes just swung aside by about 1 Å, with its bonds whole. A small v is a vacancy.", "notes_with_values_in_HSE06_unless_they_name_another_method": ["In this host HSE06 traps a hole with no defect, about 0.24 eV from its band's edge. So a defect binds one only by as much as its level is deeper than that.", "Some of these results are doubtful; see the notes after them."], "band_gap_eV": {"HSE06": 4.21, "DD-r²SCAN": 5.54, "HISS": 5.39, "r²SCAN": 3.02}, "level_above_valence_band_eV": {"HSE06": 2.43, "DD-r²SCAN": 3.07, "HISS": 3.08, "r²SCAN": 1.49}, "distance_between_the_minima_u½Å": {"HSE06": 3.52, "DD-r²SCAN": 3.49, "HISS": 3.58, "r²SCAN": 3.3}, "longest_move_of_an_atom_Å": {"HSE06": 0.23, "DD-r²SCAN": 0.22, "HISS": 0.23, "r²SCAN": 0.21}, "part_of_each_relaxation_energy_from_ions_beyond_the_cell_eV": 0.3, "states": [{"charge": 2, "net_spin_μB": 0, "structure_in_HSE06": "One O lies between the sites, with 1 C at 1.27 Å and 2 Ga at 2.00 to 2.47 Å. One C lies 0.90 Å from a 3-fold site of O, with 1 O at 1.27 Å and 2 Ga at 2.00 to 2.11 Å. One In lies on a 6-fold site of Ga, with 5 O at 2.04 to 2.14 Å. A 3-fold site of O is empty, 1.06 Å from the O, 2.24 Å from the C and 4.85 Å from the In.", "relaxation_energy_eV": {"HSE06": 1.32, "DD-r²SCAN": 1.42, "HISS": 1.48, "r²SCAN": 1.18}, "phonon_energy_meV": {"HSE06": 27, "DD-r²SCAN": 29, "HISS": 28, "r²SCAN": 27}, "Huang_Rhys_factor": {"HSE06": 42.0, "DD-r²SCAN": 43.0, "HISS": 45.0, "r²SCAN": 36.0}}, {"charge": 1, "net_spin_μB": 1, "structure_in_HSE06": "One O lies between the sites, with 1 C at 1.39 Å and 2 Ga at 1.92 to 2.27 Å. One C lies 0.73 Å from a 3-fold site of O, with 1 O at 1.39 Å, 2 Ga at 1.95 to 2.06 Å and 1 In at 2.47 Å. One In lies on a 6-fold site of Ga, with 5 O at 2.08 to 2.24 Å and 1 C at 2.47 Å. A 3-fold site of O is empty, 1.08 Å from the O, 2.38 Å from the C and 4.62 Å from the In.", "relaxation_energy_eV": {"HSE06": 1.31, "DD-r²SCAN": 1.39, "HISS": 1.43, "r²SCAN": 1.22}, "phonon_energy_meV": {"HSE06": 27, "DD-r²SCAN": 28, "HISS": 28, "r²SCAN": 27}, "Huang_Rhys_factor": {"HSE06": 41.0, "DD-r²SCAN": 42.0, "HISS": 44.0, "r²SCAN": 37.0}}], "electron_capture": {"reaction": "C_O–In_Ga(+2) + e⁻ → C_O–In_Ga(+1)", "centre": "attractive", "energy_released_eV": {"HSE06": 1.78, "DD-r²SCAN": 2.47, "HISS": 2.31, "r²SCAN": 1.53}, "barrier_rests_on_an_extended_curve_in": "HSE06, DD-r²SCAN and r²SCAN", "barrier_on_the_curves_eV": {"HSE06": 0.05, "r²SCAN": 0.02}, "Marcus's_barrier_eV": {"HSE06": 0.04, "DD-r²SCAN": 0.2, "HISS": 0.12, "r²SCAN": 0.02}, "emitted_light_eV": {"HSE06": 0.46, "DD-r²SCAN": 1.08, "HISS": 0.87, "r²SCAN": 0.32}, "its_width_at_0_K_eV": {"DD-r²SCAN": 0.53, "HISS": 0.54}, "absorbed_light_that_frees_the_carrier_eV": {"HSE06": 3.1, "DD-r²SCAN": 3.89, "HISS": 3.78, "r²SCAN": 2.71}, "direct_multiphonon_cross_section_at_300_K_cm²": {"HSE06": 2e-14, "DD-r²SCAN": 1.2e-16, "HISS": 1.2e-15, "r²SCAN": 3.4e-14}, "its_range_among_the_hybrids_in_decades": 2.2, "in_HSE06": {"coupling_eV_per_u½Å": 0.018, "coupling_taken_at": "C_O–In_Ga(+1)", "Sommerfeld_factor_at_300_K": 15.0, "coefficient_at_300_K_cm³_per_s": 4.5e-07, "cross_section_cm²": {"150 K": 2.8e-14, "450 K": 1.7e-14}, "its_activation_energy_near_300_K_eV": -0.01}}, "hole_capture": {"reaction": "C_O–In_Ga(+1) + h⁺ → C_O–In_Ga(+2)", "centre": "repulsive", "energy_released_eV": {"HSE06": 2.43, "DD-r²SCAN": 3.07, "HISS": 3.08, "r²SCAN": 1.49}, "barrier_on_the_curves_eV": {"r²SCAN": 0.02}, "Marcus's_barrier_eV": {"HSE06": 0.24, "DD-r²SCAN": 0.49, "HISS": 0.46, "r²SCAN": 0.02}, "emitted_light_eV": {"HSE06": 1.11, "DD-r²SCAN": 1.65, "HISS": 1.61, "r²SCAN": 0.31}, "its_width_at_0_K_eV": {"HSE06": 0.52, "DD-r²SCAN": 0.54, "HISS": 0.55}, "absorbed_light_that_frees_the_carrier_eV": {"HSE06": 3.74, "DD-r²SCAN": 4.46, "HISS": 4.52, "r²SCAN": 2.7}, "doubts_on_the_cross_section": "A point charge overstates the repulsion of so heavy or weakly screened a carrier.", "direct_multiphonon_cross_section_at_300_K_cm²": {"HSE06": 3.5e-23, "DD-r²SCAN": "under 1e-24", "HISS": "under 1e-24", "r²SCAN": 1.7e-20}, "in_HSE06": {"coupling_eV_per_u½Å": 0.0065, "coupling_taken_at": "C_O–In_Ga(+2)", "Sommerfeld_factor_at_300_K": 1.4e-05, "coefficient_at_300_K_cm³_per_s": 2.1e-16, "cross_section_cm²": {"150 K": "under 1e-24", "450 K": 6.6e-22}, "its_activation_energy_near_300_K_eV": 0.19}}, "agreement_between_methods": {"the_level_lies": {"in the gap's upper half": "HSE06, DD-r²SCAN and HISS", "in the gap's lower half": "r²SCAN"}, "the_lower_barrier_on_the_curves_is": {"the electron's": "HSE06, DD-r²SCAN and HISS", "neither, within 0.05 eV or both too high": "r²SCAN"}, "the_electron's_capture_is": {"inverted": "HSE06, DD-r²SCAN, HISS and r²SCAN"}, "the_hole's_capture_is": {"inverted": "HSE06, DD-r²SCAN, HISS and r²SCAN"}, "range_of_λ_among_the_hybrids_as_percent_of_its_mean": 10}, "atoms_in_HSE06": {"orbital_that_takes_the_carrier": "By Löwdin's projections at x = 0.5 and one k-point, which can make like atoms differ, it has 51% on C1 (mostly p), 17% on O1 (mostly p) and 9% on In1 (mostly p), and 1% on the half of the atoms that is furthest from the defect.", "bonds_and_near_distances_that_change_most_Å_from_+2_to_+1": ["C1–In1 2.863 → 2.466", "Ga4–O1 2.474 → 2.266", "O4–Ga6 2.206 → 2.077", "O5–In1 2.116 → 2.239", "O1–C1 1.270 → 1.390", "Ga1–O1 1.998 → 1.916"], "columns": "atom | place at x = 0, in Å from the defect's middle | move to x = 1, in Å | moments at x = 0 and 1, in μB | Bader charges likewise", "nearest_atoms": ["O1 | 0.67 0.57 -0.38 | 0.03 -0.09 -0.03 | 0.00 0.16 | -1.26 -1.24", "C1 | -0.52 0.23 -0.11 | -0.06 -0.17 0.06 | 0.00 0.47 | 0.16 -0.37", "In1 | -1.48 -1.94 1.49 | 0.12 0.12 -0.17 | 0.00 0.10 | 1.97 1.92", "Ga1 | 1.86 1.10 1.13 | -0.05 -0.04 -0.10 | 0.00 0.01 | 1.97 1.97", "Ga2 | -1.55 -0.37 -1.72 | -0.02 0.00 0.05 | 0.00 0.04 | 1.80 1.78", "O2 | -3.44 -1.86 0.96 | 0.03 0.01 0.02 | 0.00 0.01 | -1.32 -1.33", "O3 | -1.04 -3.50 0.18 | 0.01 -0.02 -0.03 | 0.00 0.02 | -1.32 -1.32", "O4 | 0.54 -1.82 2.06 | 0.06 -0.07 0.07 | 0.00 0.03 | -1.33 -1.34", "Ga3 | -1.43 1.24 1.50 | 0.04 -0.01 -0.07 | 0.00 0.04 | 1.93 1.91", "O5 | -1.57 -3.53 2.89 | 0.01 0.05 -0.06 | 0.00 0.00 | -1.34 -1.34", "O6 | -1.60 -0.29 2.86 | 0.02 -0.01 0.01 | 0.00 0.01 | -1.33 -1.34", "Ga4 | 1.71 -0.56 -2.32 | -0.08 0.02 0.12 | 0.00 0.00 | 2.03 2.03", "Ga5 | 1.74 2.82 -2.38 | -0.01 0.00 0.01 | 0.00 0.00 | 2.01 2.01", "O7 | 1.87 1.13 -3.46 | -0.02 0.01 0.02 | 0.00 0.00 | -1.34 -1.34", "Ga6 | 0.32 -3.45 3.54 | -0.01 0.03 -0.03 | 0.00 0.00 | 2.05 2.05"]}, "curves_in_HSE06": {"columns": "x | Q in u½Å | the cell's energy in eV above its own minimum, of C_O–In_Ga(+2) | of C_O–In_Ga(+1). Brackets mark a point that the curve leaves out, as one charge's electrons are changing their state there or before it, and a dash one that wasn't obtained.", "points": ["-1.47 | -5.17 | 2.613 | –", "-1.10 | -3.85 | 1.412 | –", "-0.73 | -2.57 | 0.611 | (2.438)", "-0.36 | -1.28 | 0.147 | (1.815)", "0.00 | 0.00 | 0.000 | 1.015", "0.25 | 0.88 | 0.067 | 0.581", "0.50 | 1.76 | 0.263 | 0.263", "0.75 | 2.64 | 0.584 | 0.067", "1.00 | 3.52 | 1.027 | 0.000", "1.36 | 4.80 | 1.885 | 0.153", "1.71 | 6.03 | 2.959 | 0.624", "2.04 | 7.19 | 4.217 | 1.436", "2.36 | 8.30 | (5.687) | 2.651"]}, "host_crystal": {"primitive_cell_Å": ["0.0000 3.0398 0.0000", "-1.3888 0.0000 5.6410", "6.1283 -1.5199 0.0022"], "supercell_matrix": [[-2, -2, -1], [-4, 1, 0], [1, -1, -2]], "nearest_image_Å": 12.6, "means_over_directions_in_r²SCAN": {"optical_permittivity": 3.78, "static_permittivity": 11.0, "mean_longitudinal_optical_phonon_meV": 80}, "masses_of_one_band_and_valley_in_HSE06": {"electron": {"density_of_states": 0.27, "harmonic_mean": 0.27}, "hole": {"density_of_states": 3.7, "harmonic_mean": 3.6}}}, "notes_on_the_results": {"notes_with_values_in_HSE06_unless_they_name_another_method": ["C_O–In_Ga(+1) is never the lowest charge (a negative U), by at least 0.11 eV: +2 and 0 are equal at 2.32 eV from the valence band's edge, though their lowest states and its own aren't all on one kind of site.", "In the search for starts this pair at +2 lay above its separated parts at every Fermi level, so there it isn't bound, and would last only while they can't move."]}, "run_times": ["HSE06 relaxation and search for lower electronic states in our DFT code, 3 runs (170 atoms): 21 to 28 s each on one H100.", "HSE06 in our DFT code: both charges' relaxations, the points of both curves, and the searches for lower electronic states (170 atoms): 243 s on one H100.", "HSE06 relaxation of the perfect supercell, and band edges in the primitive cell, in our DFT code (170 atoms): 19 s on one H200.", "HSE06 electron–phonon couplings with the band edges in our DFT code (170 atoms): 159 s on one H100.", "DD-r²SCAN in our DFT code: both charges' relaxations, the points of both curves, and the searches for lower electronic states (170 atoms): 269 s on one H100.", "DD-r²SCAN relaxation of the perfect supercell, and band edges in the primitive cell, in our DFT code (170 atoms): 17 s on one H200.", "HISS in our DFT code: both charges' relaxations, the points of both curves, and the searches for lower electronic states (170 atoms): 318 s on one H100.", "HISS relaxation of the perfect supercell, and band edges in the primitive cell, in our DFT code (170 atoms): 51 s on one H200.", "r²SCAN in our DFT code: both charges' relaxations, the points of both curves, and the searches for lower electronic states (170 atoms): 1,343 s on 32 vCPUs (AMD EPYC 9755).", "r²SCAN relaxation of the perfect supercell, and band edges in the primitive cell, in our DFT code (170 atoms): 20 s on 32 vCPUs (AMD EPYC)."]}